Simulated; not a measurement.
{"formula": "ScZr2", "space_group": "C2/m", "property": "optical response and colour of a metal", "method": {"name": "r²SCAN", "program": "dft", "known_error": "In our tests on 21 metals, its reflectance near 633 nm missed the measured one by 4 percentage points in the median, but by 19 to 28 in copper, TiN and AuAl₂, and in an earlier test by 38 in VN."}, "notes": ["The spectrum is that of independent particles, without local fields or spin–orbit coupling. The free electrons' damping isn't calculated, but taken as 0.1 eV. The transitions between bands are smeared by 0.1 eV, and their lifetimes, which would smooth peaks and dips, are left out.", "A reflectance is a flat surface's at normal incidence, and the colour is that of its mirror reflection in daylight. They and ε are means over polarisations. The film is free-standing and has that mean ε, and the sunlight is AM1.5G. The sphere is far smaller than the wavelength, and a value for a range is a mean over photon energy.", "The lowest plasmon is taken as the first energy at which ε₁ rises through zero with an ε₂ under 2, or under 5 if that zero is sharp. The strongest peak of energy loss can lie far higher. Over 8 eV ε₁ often grazes zero, so the plasmon can be many eV wide, and another zero could have counted. Its energy hasn't been tested against measurement."], "caution": "The crystal's structure or ground state is in some doubt; see the notes after the results.", "values": {"unscreened_plasma_energy_of_free_electrons_eV": 2.67, "least_unscreened_plasma_energy_over_polarisations_eV": 2.14, "polarisation_of_plasmon_and_onset": "in the direction in which the crystal conducts best", "lowest_plasmon_eV": 8.91, "interband_onset_eV": null, "reflectance_percent": {"450 nm": 59, "550 nm": 60, "633 nm": 60, "650 nm": 60}, "permittivity_at_633_nm": {"ε1": -2.0, "ε2": 28}, "interband_ε2": {"0.5 eV": 60, "0.75 eV": 57, "1 eV": 40, "1.25 eV": 31, "1.5 eV": 28, "2 eV": 27, "3 eV": 15, "5 eV": 7.2}, "plasmonic_quality_−ε1/ε2_at_633_nm": 0.07, "colour_CIELAB": {"L*": 82, "a*": 0, "b*": 1, "C*": 2}, "sunlight_absorbed_by_an_opaque_piece_percent": 39, "daylight_through_a_10_nm_film_percent": 18, "width_of_hyperbolic_range_eV": 0.0, "absorption_of_a_small_sphere_in_water_um2_per_um3": {"400 to 700 nm": 13, "700 to 1350 nm": 4.5}, "mean_interband_ε2_from_800_to_2500_nm": 42}, "structure": {"cell": {"a": 11.665, "b": 3.247, "c": 7.716, "beta": 102.99}, "sites": [["Sc", "4i", 0.1355, 0, 0.0211], ["Zr", "4i", 0.1912, 0, 0.6365], ["Zr", "4i", 0.4676, 0, 0.6916]], "relaxed_in": "r²SCAN", "starting_structure": "a calculated one from the Alexandria database"}, "ground_state": {"method": "r²SCAN", "program": "dft", "energy_above_hull_meV_per_atom": 17, "magnetic_order": "none"}, "notes_on_the_results": {"notes": ["The free electrons' plasma energy is 2.67 eV (3.0 along b, 2.8 along a and 2.1 perpendicular to the ab plane). The plasmon is given for light polarised in the direction in which the crystal conducts best. That polarisation's ε₁ first rises through zero at 0.65 eV, but with an ε₂ of 46 that is too damped to count as a plasmon. The lowest zero that is sharp, or has little loss, is the plasmon at 8.91 eV.", "Up to 8 eV, the mean ε₂ of the transitions between bands has a local peak of 4.6 at 7.8 eV. For light polarised in the direction in which the crystal conducts best, the ε₂ of the transitions between bands is already over 1 at 0.3 eV, the lowest energy that is looked at, so no onset is given. A clear window, in which it stays under 1 just above the plasmon, is looked for only where the plasmon lies under 5 eV.", "At 633 nm, by axis, ε is −13 + 29i at 32° from a, 2.8 + 28i at 45° from c and 3.9 + 26i along b. Depending on the polarisation, the reflectance runs from 55 to 68%, a contrast of 13 points.", "The absorption of a small sphere of it in water has no strong, clear peak between 0.5 and 5 eV, but rises to 74 μm² per μm³ by 5 eV. The sphere's plasmon needs ε₁ near −3.5 and a small ε₂.", "From 0.81 eV to 1.44 eV, ε₁ is negative for one polarisation and positive for another, and that is the widest of several such stretches. But to count as hyperbolic it has to be larger in size than ε₂ in both, and no such range is 0.05 eV wide. Within that stretch it comes nearest at 1.30 eV, where ε is −5.9 + 33i at 13° from a and 4.8 + 28i at 26° from c.", "The remaining notes are on the crystal's structure and ground state.", "Another structure of this formula, one from OQMD in space group Cmcm, lies 9 meV per atom below the crystal."]}, "run_times": {"this_property": ["r²SCAN single point with independent-particle optics (6 atoms, 480 k-points, 240-point k-mesh for the optics, 107 bands, k·p interpolation between the k-points): 2.2 min on 4 vCPUs (Intel Xeon)."]}}